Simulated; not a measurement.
{"formula": "Rb2RaBr4", "space_group": "I-42d", "property": "band gap", "method": {"name": "HSE06, without phonons or spin–orbit coupling, but for the values that name the coupling", "program": "dft"}, "notes": ["The change that spin–orbit coupling makes to the gap is from HSE06 made self-consistent with it.", "Coordinates of k are in the reciprocal axes of the conventional cell.", "The remaining notes are on the crystal's structure and ground state.", "Nearly all the compounds of Ra from which the hull is built are copies of like elements' compounds, so a missing competing phase is likelier than usual."], "structure": {"cell": {"a": 10.029, "c": 10.081}, "sites": [["Rb", "8d", 0.3833, 0.25, 0.125], ["Ra", "4a", 0, 0, 0], ["Br", "16e", 0.0725, 0.1766, 0.2938]], "relaxed_in": "r²SCAN+rVV10", "starting_structure": "a guess, made by putting other elements into another crystal's structure, with its cell estimated from like compounds, by learned potentials and a fit to DFT's volumes"}, "values": {"band_gap_eV": 5.37, "gap_type": "indirect", "valence_top_at": "zone-boundary point k = (0, 0, 1)", "conduction_bottom_at": "Γ", "least_direct_gap_eV": 5.41, "least_direct_gap_at": "Γ", "band_gap_with_spin_orbit_eV": 5.24, "gap_type_with_spin_orbit": "direct, or nearly so", "least_direct_gap_with_spin_orbit_eV": 5.24}, "ground_state": {"method": "r²SCAN+rVV10", "program": "dft", "energy_above_hull_meV_per_atom": 0, "band_gap_eV": 4.81, "band_gap_with_spin_orbit_eV": 4.71, "magnetic_order": "none"}, "notes_on_the_results": {"on_the_method": {"known_error": "In our tests on ten ionic halides to which it gave 4 to 6 eV, HSE06 was 1.1 to 2.6 eV narrower than the measured band gap."}}, "run_times": {"this_property": ["HSE06 single point with band energies (14 atoms, 16 k-points, bands at 2 k-points): 37 s on 32 vCPUs (Intel Xeon).", "HSE06 single point (14 atoms, 2×2×2 k-mesh): 20 s on 16 vCPUs (Intel Xeon).", "HSE06+SOC single point (14 atoms, 2×2×2 k-mesh): 5.3 min on 32 vCPUs (Intel Xeon).", "Together these used 3.2 vCPU-hours."]}}